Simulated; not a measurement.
{"formula": "CaPtGe2", "space_group": "Cmcm", "property": "surface energy and work function", "of": {"face": "(0 1 0)", "termination": "CaGe2, with 2 Pt at 0.79 Å beneath it as cut"}, "method": {"name": "r²SCAN on a slab", "program": "dft", "known_error": "In our r²SCAN tests, work functions were 0.2 eV too low on average and up to 0.7 (37 faces of 16 crystals), and five elements' mean surface energies within 21% of measurement; compounds' are untested."}, "notes": ["The surface stress is rough: in our test on one face of a metal, it went from 0.8 to 1.9 N/m with the mesh and the thickness.", "The cut breaks 20.3 Ca–Ge (3.05 Å), 10.1 Ca–Pt (3.26 Å) and 10.1 Pt–Ge (2.63 Å) bonds per nm², for the two new faces together.", "The slab is bare and stoichiometric. A learned potential (PET-OMat) chose its cut and starting positions, from which r²SCAN relaxed it. A reconstruction may have been missed, and no other thickness was tried.", "The values leave out spin–orbit coupling."], "values": {"surface_energy_J_per_m2": 0.9, "work_function_eV": 3.5, "tensile_surface_stress_averaged_over_directions_N_per_m": 1.7, "outer_atoms_move_out_from_slab_middle_A": {"Ge": -0.15, "Ca": 0.0}}, "structure": {"cell": {"a": 4.446, "b": 15.975, "c": 8.866}, "sites": [["Ca", "4a", 0, 0, 0], ["Ca", "4c", 0, 0.2012, 0.25], ["Pt", "8f", 0, 0.3511, 0.4993], ["Ge", "4c", 0, 0.4211, 0.25], ["Ge", "4c", 0, 0.5738, 0.25], ["Ge", "8f", 0, 0.1967, 0.6017]], "relaxed_in": "r²SCAN", "starting_structure": "a calculated one from the Open Quantum Materials Database", "slab": {"atoms": 32, "thickness_A": 16.0, "surface_cell": {"a": 4.45, "b": 8.87, "gamma": 90.0}}}, "ground_state": {"method": "r²SCAN", "program": "dft", "energy_above_hull_meV_per_atom": 0, "magnetic_order": "none"}, "notes_on_the_results": {"notes": ["Another cut of this face gives 1.0 J/m²."]}, "run_times": {"this_property": ["The learned potential PET-OMat, first guess at the structure, which DFT may not use (16 atoms): 9 s on 4 vCPUs (AMD EPYC).", "The learned potential PET-OMat, screening and relaxations of candidate slabs, 4 runs (at most 112 atoms): from 43 s (1 face) to 3.8 min (15 faces) on 16 vCPUs, summing to 6.5 min.", "r²SCAN relaxation in a fixed cell, 5 runs (cell with vacuum): from 65 s (32 atoms, 45 k-points, 5 steps) to 3.7 min (64 atoms, 25 k-points, 6 steps) on 16 vCPUs, summing to 11 min.", "r²SCAN single point, 10 runs: from 43 s (16 atoms, 728 k-points) to 3.7 min (64 atoms, 49 k-points, cell with vacuum) on 16 vCPUs, summing to 17 min.", "Together these used 9.0 vCPU-hours.", "These runs were for 5 cuts of its faces together."]}}